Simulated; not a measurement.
{"material": "amorphous SiO₂/largely crystalline HfO₂ with an oxide layer of 75% Sc and 25% Ge", "family": "dipole layers between amorphous silica and largely crystalline hafnia", "design": {"dopant": "Ge", "codopant": "Sc", "share": 75}, "added_cations_1e14_per_cm2": {"Ge": 1.81, "Sc": 5.44}, "method": "Learned potentials made this structure. NEP89 quenched the two films, and PET-MAD relaxed them, and then, with every mass set to 25 u, melted the middle of the stack at 5000 K, held it at 3200 K for 4.5 ps, cooled it to 1400 K in 9 ps and then to 100 K, and relaxed it. r²SCAN at 500 eV (PAW, Γ point, dipole correction) then relaxed it for up to 12 steps, towards 0.12 eV/Å. Atoms tagged 0 stayed where the potentials put them, and those tagged 2 moved as one body. The undoped stacks' and crystalline oxides' values were calculated beforehand in the DFT code, with the same PAW files. A threshold shift is the vacuum step of a blank, which is the same stack with a layer of HfO₂, less this stack's.", "check_against_measurements": "This method missed its check: for six elements, differences between mean shifts were 0.32 V off, where 0.25 was allowed and predicting no change gives 0.44. That supports a large change's direction, and not its size. The other quantities are unchecked. No measured shift was compared for Ge. Measured with Sc alone, in other stacks: −0.05 V for a whole film of its oxide, with fixed charge taken out (Adachi et al., ECS Transactions 11(4), 157, 2007).", "limits": "There is no silicon channel, gate metal or fixed charge, and the layer was put at the interface by hand. The potentials have no explicit long-range electrostatics. PET-MAD's energies favour large dipoles more than r²SCAN's do, so it probably exaggerates differences between layers. The slab's free faces can set its gap. The melt's height is fixed by an assumed volume for each oxide, which the added thickness mostly repeats.", "note": "This is one small glass. Its step scatters from glass to glass by 0.6 to 1.2 V, depending on the layer, so only the mean of many is a prediction. A state's shares are as the DFT code divides it among the atoms, and another division would give other shares.", "zero_of_the_shifts": "The blank only adds HfO₂ to HfO₂, which should shift nothing, yet its vacuum step lies 0.26 ± 0.05 V from that of the stack with no layer, for an unknown cause. So the zero of these shifts is unsure by about that much, and those from the blank were mostly more negative than the measured ones. This layer's mean shift is negative from the blank and positive from the stack with no layer, so the calculation doesn't show which way it moves a threshold.", "threshold_shift_of_all_cells_V": {"mean": -0.05, "standard_error": 0.074, "cells": 128, "mean_from_the_stack_with_no_layer": 0.215}, "r2SCAN": {"vacuum_step_hafnia_less_silica_eV": -0.476, "slab_gap_eV": 4.132, "highest_filled_state_shares": {"Si": 0.0, "O": 0.96, "Hf": 0.04, "Sc": 0.0, "Ge": 0.0}, "lowest_empty_state_shares": {"Si": 0.0, "O": 0.36, "Hf": 0.51, "Sc": 0.12, "Ge": 0.0}, "threshold_shift_V": -0.928, "largest_force_left_eV_per_angstrom": 0.119, "dopants": {"Ge": {"effective_coordination_number": 3.9, "oxygen_bond_angstrom": 1.753, "share_of_its_oxygens_on_Si": 0.25, "share_of_its_oxygens_on_Hf": 0.62}, "Sc": {"effective_coordination_number": 4.78, "oxygen_bond_angstrom": 2.052, "share_of_its_oxygens_on_Si": 0.22, "share_of_its_oxygens_on_Hf": 0.7}}, "Si_O_Si_bridges": 44, "oxygens_on_one_Si": 7, "O_O_bonds": 0}, "structure_from_the_learned_potentials": {"cell_angstrom": [10.5, 10.5, 29.0], "elements": "Si O Si O O Si Si O Si O O O O Si O Si O O O O Si O Si O O Si Si Si O O O O Si O O Si O O O Si O O O Si O Si O O O O O O O Si Si O O O O O O O Si Si Si O Si O O Si O O O Hf O O O Hf Hf O Hf O O O O O O O O O O Hf O O O Hf O O O Hf O O O O O Hf O O O Hf O Hf O Hf Hf O Hf O O O O O Hf Hf O Hf Hf O O O Hf O Hf Hf O O Hf O O O Hf O Hf Hf O O O O O O Sc O O O O Ge Sc O Ge Sc O Sc Sc O Sc", "tags": "000011000110111111111010000111101010110101001101010011001110000000001100122111212212122122211111112122112221221221221211122211112212211221222111111111111111111111111", "positions_angstrom": [[4.75, 7.036, 8.766], [2.42, 5.132, 6.02], [0.911, 1.338, 6.285], [9.968, 1.146, 5.516], [8.251, 0.425, 12.029], [7.312, 5.589, 9.421], [4.015, 5.354, 6.398], [6.361, 6.863, 8.976], [9.177, 10.267, 5.949], [10.273, 7.6, 10.17], [5.584, 0.628, 12.03], [8.077, 5.046, 8.119], [0.088, 5.655, 12.137], [4.127, 0.749, 11.143], [6.308, 4.505, 10.115], [7.237, 6.938, 13.307], [2.987, 4.239, 10.3], [7.209, 6.272, 14.779], [4.537, 0.822, 9.58], [1.802, 8.971, 9.695], [2.668, 5.198, 9.081], [4.184, 5.686, 8.007], [1.824, 9.185, 11.332], [8.884, 2.545, 8.231], [4.571, 6.675, 5.61], [6.017, 2.934, 6.373], [1.333, 4.062, 6.614], [7.025, 1.343, 11.501], [8.051, 9.972, 18.017], [6.703, 5.659, 12.41], [3.316, 2.034, 11.622], [9.097, 10.41, 7.589], [0.924, 4.98, 13.351], [2.568, 8.235, 5.629], [1.354, 1.256, 14.798], [8.727, 3.839, 7.257], [8.862, 8.05, 16.2], [7.02, 1.244, 9.885], [7.56, 3.459, 6.168], [9.561, 6.671, 11.342], [10.188, 4.301, 6.62], [7.008, 2.881, 12.025], [1.618, 2.688, 5.779], [0.97, 7.788, 8.982], [1.501, 6.268, 8.867], [9.861, 0.673, 11.664], [4.386, 8.223, 7.706], [0.506, 10.052, 11.838], [6.209, 0.022, 7.625], [9.831, 0.967, 10.066], [0.701, 8.116, 7.447], [10.209, 9.089, 5.428], [2.078, 4.018, 12.745], [3.265, 3.636, 11.749], [6.171, 10.5, 5.995], [0.667, 1.459, 7.885], [8.502, 5.835, 10.458], [4.702, 4.111, 12.282], [3.756, 6.71, 9.964], [5.818, 1.536, 5.533], [7.659, 10.104, 5.419], [1.819, 3.884, 8.135], [4.148, 8.184, 6.083], [5.887, 1.155, 8.734], [1.2, 8.951, 6.143], [4.926, 4.071, 5.98], [9.696, 1.158, 8.475], [5.078, 9.391, 5.493], [1.642, 5.956, 14.423], [6.208, 4.309, 11.733], [1.77, 10.483, 6.155], [5.759, 2.565, 7.943], [7.276, 8.102, 19.79], [4.389, 2.524, 23.157], [0.388, 9.528, 21.569], [4.272, 3.045, 18.644], [6.036, 6.151, 17.836], [4.346, 7.381, 17.552], [7.055, 7.774, 22.054], [2.07, 0.838, 19.861], [4.391, 6.023, 23.156], [3.246, 0.775, 23.579], [8.269, 5.031, 17.091], [5.688, 7.773, 23.526], [3.791, 9.309, 14.32], [0.391, 6.026, 21.568], [5.639, 9.527, 21.57], [10.151, 1.907, 12.694], [0.436, 4.274, 23.523], [8.165, 2.524, 21.765], [8.167, 6.025, 21.763], [2.65, 10.46, 15.592], [7.032, 4.327, 19.933], [4.27, 8.808, 19.211], [9.418, 2.314, 15.822], [2.231, 2.572, 18.685], [0.484, 6.009, 17.145], [9.727, 4.584, 19.107], [8.495, 4.275, 23.576], [10.094, 3.988, 17.094], [5.636, 2.526, 21.57], [3.247, 7.775, 23.578], [1.279, 8.847, 15.13], [1.756, 4.223, 19.904], [0.386, 2.523, 21.566], [9.64, 2.523, 23.153], [3.244, 4.275, 23.581], [2.849, 6.192, 18.15], [5.686, 4.273, 23.526], [9.643, 9.524, 23.157], [6.673, 0.783, 20.076], [9.64, 6.023, 23.154], [0.439, 0.776, 23.525], [4.614, 2.347, 16.524], [1.804, 4.275, 22.053], [2.917, 9.525, 21.766], [2.287, 9.492, 19.056], [5.639, 6.024, 21.569], [6.532, 2.986, 16.072], [4.305, 4.258, 16.006], [0.182, 2.316, 18.313], [8.497, 0.776, 23.581], [4.391, 9.525, 23.155], [7.054, 0.775, 22.055], [2.906, 1.24, 17.234], [6.065, 9.628, 19.134], [7.906, 5.876, 18.874], [3.836, 6.917, 15.719], [2.914, 2.525, 21.768], [2.918, 6.024, 21.766], [9.483, 2.48, 19.833], [5.687, 0.776, 23.528], [1.803, 0.774, 22.051], [0.957, 6.003, 19.245], [1.658, 3.714, 17.02], [8.166, 9.525, 21.772], [1.806, 7.774, 22.052], [1.704, 7.786, 19.959], [8.497, 7.772, 23.58], [0.438, 7.776, 23.524], [7.053, 4.274, 22.052], [9.415, 0.595, 20.119], [6.066, 2.564, 19.38], [9.281, 9.212, 19.555], [5.963, 8.747, 17.173], [3.227, 10.007, 11.517], [2.821, 9.045, 17.186], [0.343, 9.32, 18.248], [8.672, 7.35, 12.539], [9.57, 7.136, 19.237], [5.589, 9.989, 13.99], [6.355, 8.298, 13.358], [1.948, 7.897, 12.247], [7.216, 10.398, 15.372], [7.982, 2.481, 18.47], [0.008, 2.228, 14.39], [2.601, 7.738, 14.089], [0.071, 4.014, 14.39], [7.555, 9.09, 16.49], [2.599, 5.316, 16.243], [4.407, 1.048, 15.053], [0.264, 8.032, 16.611], [6.391, 5.08, 16.076], [5.811, 1.105, 17.796], [7.662, 1.53, 16.72]]}, "structure_after_r2SCAN": {"cell_angstrom": [10.5, 10.5, 29.0], "elements": "Si O Si O O Si Si O Si O O O O Si O Si O O O O Si O Si O O Si Si Si O O O O Si O O Si O O O Si O O O Si O Si O O O O O O O Si Si O O O O O O O Si Si Si O Si O O Si O O O Hf O O O Hf Hf O Hf O O O O O O O O O O Hf O O O Hf O O O Hf O O O O O Hf O O O Hf O Hf O Hf Hf O Hf O O O O O Hf Hf O Hf Hf O O O Hf O Hf Hf O O Hf O O O Hf O Hf Hf O O O O O O Sc O O O O Ge Sc O Ge Sc O Sc Sc O Sc", "tags": "000011000110111111111010000111101010110101001101010011001110000000001100122111212212122122211111112122112221221221221211122211112212211221222111111111111111111111111", "positions_angstrom": [[4.75, 7.036, 8.766], [2.42, 5.132, 6.02], [0.911, 1.338, 6.285], [9.968, 1.146, 5.516], [8.288, 0.447, 12.014], [7.327, 5.601, 9.418], [4.015, 5.354, 6.398], [6.361, 6.863, 8.976], [9.177, 10.267, 5.949], [10.265, 7.624, 10.114], [5.642, 0.622, 11.938], [8.077, 5.046, 8.119], [0.16, 5.665, 12.048], [4.163, 0.739, 11.121], [6.338, 4.523, 10.13], [7.336, 7.012, 13.201], [3.114, 4.196, 10.218], [7.354, 6.564, 14.74], [4.538, 0.812, 9.551], [1.797, 9.004, 9.641], [2.688, 5.198, 9.072], [4.184, 5.686, 8.007], [1.835, 9.202, 11.276], [8.884, 2.545, 8.231], [4.571, 6.675, 5.61], [6.017, 2.934, 6.373], [1.333, 4.062, 6.614], [7.072, 1.354, 11.451], [8.421, 10.051, 17.7], [6.85, 5.599, 12.474], [3.404, 2.041, 11.615], [9.097, 10.41, 7.589], [1.057, 5.058, 13.251], [2.568, 8.235, 5.629], [1.695, 1.367, 14.499], [8.727, 3.839, 7.257], [9.238, 8.087, 15.959], [7.056, 1.259, 9.842], [7.56, 3.459, 6.168], [9.618, 6.679, 11.29], [10.188, 4.301, 6.62], [7.055, 2.875, 12.009], [1.618, 2.688, 5.779], [0.97, 7.788, 8.982], [1.517, 6.268, 8.884], [9.897, 0.682, 11.64], [4.386, 8.223, 7.706], [0.519, 10.045, 11.812], [6.209, 0.022, 7.625], [9.838, 0.96, 10.051], [0.701, 8.116, 7.447], [10.209, 9.089, 5.428], [2.122, 4.022, 12.62], [3.351, 3.638, 11.69], [6.171, 10.5, 5.995], [0.667, 1.459, 7.885], [8.527, 5.851, 10.436], [4.758, 4.151, 12.267], [3.759, 6.712, 9.96], [5.818, 1.536, 5.533], [7.659, 10.104, 5.419], [1.819, 3.884, 8.135], [4.148, 8.184, 6.083], [5.887, 1.155, 8.734], [1.2, 8.951, 6.143], [4.926, 4.071, 5.98], [9.696, 1.158, 8.475], [5.078, 9.391, 5.493], [1.873, 6.022, 14.246], [6.276, 4.31, 11.744], [1.77, 10.483, 6.155], [5.759, 2.565, 7.943], [7.684, 8.212, 19.486], [4.817, 2.642, 22.85], [0.817, 9.646, 21.262], [4.671, 3.132, 18.346], [6.389, 6.226, 17.616], [4.688, 7.468, 17.291], [7.483, 7.892, 21.747], [2.484, 0.952, 19.586], [4.819, 6.141, 22.849], [3.674, 0.893, 23.272], [8.633, 5.117, 16.837], [6.116, 7.891, 23.22], [4.037, 9.374, 14.088], [0.819, 6.144, 21.261], [6.067, 9.645, 21.263], [10.232, 1.956, 12.592], [0.864, 4.392, 23.216], [8.593, 2.642, 21.458], [8.595, 6.142, 21.456], [2.944, 10.537, 15.351], [7.458, 4.416, 19.635], [4.646, 8.915, 18.928], [9.763, 2.277, 15.674], [2.618, 2.677, 18.417], [0.876, 6.053, 16.889], [10.115, 4.692, 18.849], [8.923, 4.392, 23.269], [10.454, 4.063, 16.835], [6.064, 2.643, 21.263], [3.675, 7.893, 23.271], [1.586, 8.939, 14.921], [2.167, 4.328, 19.615], [0.814, 2.641, 21.259], [10.068, 2.641, 22.846], [3.672, 4.393, 23.274], [3.233, 6.244, 17.892], [6.114, 4.391, 23.219], [10.071, 9.641, 22.85], [7.088, 0.888, 19.778], [10.068, 6.141, 22.847], [0.867, 0.893, 23.219], [4.969, 2.399, 16.259], [2.232, 4.392, 21.746], [3.345, 9.643, 21.459], [2.672, 9.613, 18.769], [6.067, 6.142, 21.262], [6.887, 3.028, 15.873], [4.676, 4.315, 15.741], [0.579, 2.424, 18.068], [8.925, 0.894, 23.274], [4.819, 9.643, 22.848], [7.482, 0.892, 21.748], [3.248, 1.303, 16.981], [6.431, 9.746, 18.842], [8.295, 6.002, 18.6], [4.147, 6.981, 15.465], [3.342, 2.643, 21.461], [3.346, 6.141, 21.46], [9.856, 2.593, 19.56], [6.115, 0.894, 23.221], [2.231, 0.892, 21.744], [1.352, 6.099, 18.98], [2.03, 3.762, 16.728], [8.594, 9.643, 21.466], [2.234, 7.892, 21.745], [2.108, 7.898, 19.651], [8.925, 7.89, 23.273], [0.866, 7.894, 23.218], [7.481, 4.392, 21.745], [9.823, 0.704, 19.837], [6.466, 2.668, 19.09], [9.666, 9.338, 19.248], [6.312, 8.808, 16.888], [3.23, 10.023, 11.468], [3.207, 9.113, 16.913], [0.735, 9.462, 17.955], [8.783, 7.395, 12.478], [9.99, 7.264, 18.889], [5.848, 10.024, 13.84], [6.412, 8.317, 13.035], [1.978, 7.882, 12.126], [7.558, 10.404, 15.089], [8.371, 2.549, 18.182], [0.28, 2.28, 14.228], [2.881, 7.789, 13.882], [0.235, 4.089, 14.315], [7.907, 9.098, 16.206], [2.962, 5.376, 16.0], [4.736, 1.096, 14.8], [0.618, 8.07, 16.404], [6.714, 5.127, 15.906], [6.152, 1.129, 17.54], [8.008, 1.524, 16.482]]}, "run_times": ["melt and quench of 2 cells with the learned potential PET-MAD, 64 runs (165 atoms): 1,991 to 5,880 s each on 4 vCPUs (AMD EPYC, Intel Xeon).", "r²SCAN relaxation, 128 runs (165 atoms): 129 to 1,307 s each on 16 vCPUs (AMD EPYC, Intel Xeon).", "HSE06 single point, 4 runs (165 atoms): 437 to 1,139 s each on 16 vCPUs (AMD EPYC, Intel Xeon)."]}